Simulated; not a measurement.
{"subject": "A step of wet etching: the Si–N bond of Si(OH)₃–NH₂, attacked in water by water, with 3 further water molecules", "context": "The cluster is a free molecule that stands for one site of silicon nitride, with no lattice to hold it. The etchant is met in rinses and every aqueous bath. Clusters and etchants are crossed systematically, so this needn't be a workable etch, and one step's rate isn't a film's etch rate.", "cluster_smiles": "O[Si:1](O)(O)[NH2:2]", "etchant_smiles": "[OH2:3]", "numbered_atoms": "1 is the centre, 2 leaves it, and 3 or an atom like it attacks. Protons on N, O, S and halogens are free to move, so the names are of the starting forms.", "total_charge": 0, "method": {"search": "A learned potential (OrbMol-v2), with a correction for the solvent that we fitted to DFT, searched at random for the complexes, intermediates and saddles, with protons passing directly or by way of the other molecules. It kept only paths on which the named etchant breaks the named bond, though a water may bind the centre too, and which leave the cluster's other bonds whole. So an attack by another of the molecules, on another bond or on a capping group may be faster. Most of that search ran on a quicker network that we taught to copy the potential, which then refined the lowest. All structures are closed shells, so no path by way of radicals, or of the solid's own electrons and holes, was searched.", "structures_and_vibrations": "B3LYP-D4 in PySCF, in a C-PCM continuum of water with SMD's radii (but at least 2 Å for metals), then converged the lowest candidates, followed each saddle downhill to both its ends by relaxations in short steps, and gave the vibrations, by differences of its forces. Its basis is def2-SVP on H to F, and def2-TZVP on heavier atoms without the main groups' f functions, with diffuse functions on N, chalcogens and halogens. Every structure, vibration and energy here is from DFT or beyond. ", "energies": "Final energies are single points by PySCF, in the def2-TZVPD basis with density fitting, in SMD's continuum of water at 25 °C, with SMD18's radii for Br and I and at least 2 Å for each metal. Elements past Kr have def2's scalar-relativistic core potentials, and there is no other relativity, no spin–orbit coupling and no counterpoise correction. The second continuum is C-PCM, with 1.2 times the van der Waals radii (1.32 Å for H, and at least 2.4 Å for metals) and no surface tensions. The values in a vacuum are on the same structures. There most ions with two or more negative charges don't bind their last electrons, which only the basis holds in. CCSD(T) is a composite estimate of its basis limit in a vacuum, with ωB97M-V's solvation energy added: Hartree–Fock in quadruple zeta, MP2's correlation extrapolated from triple and quadruple zeta (both by PySCF), and Psi4's DLPNO-CCSD(T) less its local MP2 in triple zeta, with its normal cut-offs, but for a tight one on pairs and looser ones on triples. The bases are jun-cc-pV(n+d)Z for H, B to F and Al to Cl, cc-pwCVnZ for the d block, and aug-cc-pwCVnZ less its highest diffuse shell for the heavier p block, with core potentials from Cu on. The d block's outer cores and the heavier p block's d shells are correlated, and other cores are frozen. On 14 small reactions of ours, the local approximation was 0.014 eV (0.6% of their mean size) from canonical CCSD(T) on average, and at most 0.04 eV (3%), and bound every complex a little too weakly.", "charges_and_bond_orders": "Charges, Wiberg's bond orders (both in intrinsic atomic orbitals) and frontier levels are ωB97M-V's in SMD. Atoms are numbered by their lines in that point's own structure, and angles are in degrees.", "free_energies": "A free energy adds to each method's energy the zero-point and thermal terms of a rigid rotor and harmonic oscillator, with Grimme's free-rotor entropy for soft modes, at 1 mol/L. Each state is the lowest arrangement that was found for it, with no symmetry number or entropy of conformers, so values are for one bond. Changes of conformer and of hydrogen bonds, the moves of protons away from an intermediate's centre or within the reactants' and products' complexes, and a metal's uptake of water are all taken to be fast.", "barriers_and_rates": "The barrier is the largest rise in free energy along the path, from the separate reactants, their complex, or any intermediate that is reached before that rise's top. B3LYP-D4, with estimated thermal terms, judges which minima off the path are so reached. But where such a minimum seemed deep enough to raise the barrier, and its way in lay within about 30 kJ/mol of that top, ωB97M-V at 25 °C settles it for all methods. Every method's barrier is along the path that is lowest by ωB97M-V, which needn't be its own lowest. Rates are Eyring's, with no tunnelling or recrossing. The continuum is that of pure water at 25 °C at every temperature, which is a rough stand-in for a hot or concentrated bath, and its own entropy is counted in the energy. Bringing molecules together costs a gas's entropy here, so a barrier from the separate reactants probably grows too fast with temperature, by roughly 15 kJ/mol in 100 K, and these rates give no reliable activation energy."}, "known_errors": "These calculations missed their check against measurements, in every method. On 31 measured rates of molecules in water, ωB97M-V's barriers are 13 kJ/mol (17%) off on average, which is over a hundredfold in rate. It orders 49 of 53 clearly different pairs of molecules' rates rightly, but its differences are about as far off as the measured ones are large. Against 19 etch rates of Si, Ge and their compounds, each taken as one site's barrier, it's 27 kJ/mol (30%) off, and orders only 16 of 21 clear pairs rightly, so it doesn't predict selectivities. Its 22 activation energies are 30 kJ/mol (51%) too low on average. No molecule tested an oxidation, fluoride's attack on Si, or any bond of Si or Ge but Si–O, and nothing tested HfO₂, ZrO₂, a low-k film or any III–V compound but AlN. For Si–N bonds, ωB97M-V's barriers are 38 kJ/mol (40%) too low on average against six etch rates of silicon nitride, and they wrongly make it faster than silica in dilute HF. In our own tests, three new searches in place of the one, with an earlier and less thorough way of following them up, moved 102 barriers by 4 kJ/mol (6%) on average, 13 of them by over 10, and by at most 26. Converging and vibrating the structures again in a triple-zeta basis on every atom moved 21 smaller cases' barriers by 1.2 kJ/mol (1.4%) on average, and by at most 4. The forces leave out the grid's response. Adding it, on a finer grid, moved 34 structures' free energies by 0.3 kJ/mol on average (0.4% of a typical barrier), and by at most 3.", "separate_reactants": {"about": "The zero of every level is the cluster alone at 1 mol/L, and the etchant together with its waters at 13.8 mol/L, which is pure water's 55.3 shared among such clusters, each in the continuum.", "cluster": {"centre": "Si2", "centre's_charge": 1.91, "centre's_neighbours": [{"atoms": "Si2–N1", "group": "NH₂, which leaves", "length_ang": 1.694, "bond_order": 0.83, "charge": -1.07, "hydrogen_bonds_accepted": 0}, {"atoms": "Si2–O3", "group": "OH", "length_ang": 1.649, "bond_order": 0.73, "charge": -0.92, "hydrogen_bonds_accepted": 0, "angle_from_the_leaving_atom": 118}, {"atoms": "Si2–O4", "group": "OH", "length_ang": 1.646, "bond_order": 0.74, "charge": -0.92, "hydrogen_bonds_accepted": 0, "angle_from_the_leaving_atom": 104}, {"atoms": "Si2–O5", "group": "OH", "length_ang": 1.644, "bond_order": 0.73, "charge": -0.92, "hydrogen_bonds_accepted": 0, "angle_from_the_leaving_atom": 111}], "highest_filled_eV": -10.012, "lowest_empty_eV": 0.642}, "etchant_with_its_waters": {"molecules": "4 H₂O", "highest_filled_eV": -11.552}}, "mechanism": "associative: the centre takes a new group, and the bond breaks afterwards", "lowest_path_found": [{"point": "the reactants' complex", "molecules": "SiH₅NO₃ + 4 H₂O", "free_energy_at_25_C_kJ_per_mol": {"ωB97M-V": 9.2, "PBE0-D3(BJ)": 2.7, "r²SCAN-D4": 1.8, "LC-ωPBE-D3(BJ)": 11.2, "CCSD(T)": 10.7, "ωB97M-V in C-PCM": 8.8}, "energy_without_thermal_terms_by_ωB97M-V_kJ_per_mol": -46.3, "centre": "Si2", "centre's_charge": 1.91, "centre's_neighbours": [{"atoms": "Si2–N5", "group": "NH₂, which leaves", "length_ang": 1.724, "bond_order": 0.75, "charge": -1.04, "hydrogen_bonds_accepted": 1}, {"atoms": "Si2–O1", "group": "OH", "length_ang": 1.633, "bond_order": 0.77, "charge": -0.95, "hydrogen_bonds_accepted": 0, "angle_from_the_leaving_atom": 109}, {"atoms": "Si2–O3", "group": "OH", "length_ang": 1.644, "bond_order": 0.74, "charge": -0.92, "hydrogen_bonds_accepted": 0, "angle_from_the_leaving_atom": 111}, {"atoms": "Si2–O4", "group": "OH", "length_ang": 1.636, "bond_order": 0.76, "charge": -0.94, "hydrogen_bonds_accepted": 0, "angle_from_the_leaving_atom": 109}]}, {"point": "saddle 1", "what": "Between the two ends of its descents, Si2–O7 forms, H12 moves from O6 to O4 and H16 moves from O7 to O6.", "unstable_mode_per_cm": "825i", "that_mode_mostly_changes": ["O6–H12", "O4–H12"], "free_energy_at_25_C_kJ_per_mol": {"ωB97M-V": 53.9, "PBE0-D3(BJ)": 47.2, "r²SCAN-D4": 35.9, "LC-ωPBE-D3(BJ)": 52.7, "CCSD(T)": 62.3, "ωB97M-V in C-PCM": 53.3}, "energy_without_thermal_terms_by_ωB97M-V_kJ_per_mol": 1.5, "centre": "Si2", "centre's_charge": 1.85, "centre's_neighbours": [{"atoms": "Si2–N5", "group": "NH₃, which leaves", "length_ang": 1.908, "bond_order": 0.46, "charge": -0.77, "hydrogen_bonds_accepted": 0}, {"atoms": "Si2–O1", "group": "OH", "length_ang": 1.659, "bond_order": 0.71, "charge": -0.93, "hydrogen_bonds_accepted": 0, "angle_from_the_leaving_atom": 90}, {"atoms": "Si2–O3", "group": "OH", "length_ang": 1.649, "bond_order": 0.74, "charge": -0.94, "hydrogen_bonds_accepted": 0, "angle_from_the_leaving_atom": 92}, {"atoms": "Si2–O4", "group": "OH", "length_ang": 1.604, "bond_order": 0.89, "charge": -1.04, "hydrogen_bonds_accepted": 0, "angle_from_the_leaving_atom": 96}, {"atoms": "Si2–O7", "group": "OH₂", "length_ang": 2.165, "bond_order": 0.28, "charge": -0.74, "hydrogen_bonds_accepted": 0, "angle_from_the_leaving_atom": 174}], "other_changing_bonds": [{"atoms": "O4–H12", "length_ang": 1.187, "bond_order": 0.44}, {"atoms": "O6–H12", "length_ang": 1.235, "bond_order": 0.41}, {"atoms": "O6–H16", "length_ang": 1.646, "bond_order": 0.14}], "other_imaginary_modes_counted_as_real_per_cm": ["23i"]}, {"point": "intermediate 1", "what": "an adduct", "molecules": "SiH₇NO₄ + 3 H₂O", "free_energy_at_25_C_kJ_per_mol": {"ωB97M-V": -8.4, "PBE0-D3(BJ)": -7.2, "r²SCAN-D4": -15.4, "LC-ωPBE-D3(BJ)": -7.8, "CCSD(T)": -7.6, "ωB97M-V in C-PCM": -4.4}, "energy_without_thermal_terms_by_ωB97M-V_kJ_per_mol": -75.2, "centre": "Si2", "centre's_charge": 1.86, "centre's_neighbours": [{"atoms": "Si2–N5", "group": "NH₃, which leaves", "length_ang": 1.977, "bond_order": 0.41, "charge": -0.76, "hydrogen_bonds_accepted": 0}, {"atoms": "Si2–O1", "group": "OH", "length_ang": 1.68, "bond_order": 0.69, "charge": -0.93, "hydrogen_bonds_accepted": 0, "angle_from_the_leaving_atom": 85}, {"atoms": "Si2–O3", "group": "OH", "length_ang": 1.659, "bond_order": 0.72, "charge": -0.94, "hydrogen_bonds_accepted": 0, "angle_from_the_leaving_atom": 86}, {"atoms": "Si2–O4", "group": "OH", "length_ang": 1.68, "bond_order": 0.69, "charge": -0.93, "hydrogen_bonds_accepted": 0, "angle_from_the_leaving_atom": 85}, {"atoms": "Si2–O8", "group": "OH", "length_ang": 1.769, "bond_order": 0.56, "charge": -0.86, "hydrogen_bonds_accepted": 2, "angle_from_the_leaving_atom": 180}]}, {"point": "saddle 2", "what": "Between the two ends of its descents, Si2–N5 breaks.", "unstable_mode_per_cm": "157i", "that_mode_mostly_changes": ["Si2–N5"], "free_energy_at_25_C_kJ_per_mol": {"ωB97M-V": 4.2, "PBE0-D3(BJ)": 7.7, "r²SCAN-D4": 0.5, "LC-ωPBE-D3(BJ)": 10.6, "CCSD(T)": 7.2, "ωB97M-V in C-PCM": 4.2}, "energy_without_thermal_terms_by_ωB97M-V_kJ_per_mol": -52.9, "centre": "Si2", "centre's_charge": 1.9, "centre's_neighbours": [{"atoms": "Si2–N5", "group": "NH₃, which leaves", "length_ang": 2.503, "bond_order": 0.19, "charge": -0.81, "hydrogen_bonds_accepted": 0}, {"atoms": "Si2–O1", "group": "OH", "length_ang": 1.645, "bond_order": 0.75, "charge": -0.94, "hydrogen_bonds_accepted": 0, "angle_from_the_leaving_atom": 78}, {"atoms": "Si2–O3", "group": "OH", "length_ang": 1.657, "bond_order": 0.72, "charge": -0.92, "hydrogen_bonds_accepted": 0, "angle_from_the_leaving_atom": 77}, {"atoms": "Si2–O4", "group": "OH", "length_ang": 1.669, "bond_order": 0.7, "charge": -0.95, "hydrogen_bonds_accepted": 0, "angle_from_the_leaving_atom": 175}, {"atoms": "Si2–O8", "group": "OH", "length_ang": 1.668, "bond_order": 0.69, "charge": -0.88, "hydrogen_bonds_accepted": 1, "angle_from_the_leaving_atom": 81}]}, {"point": "the products' complex", "molecules": "SiH₄O₄ + NH₃ + 3 H₂O", "free_energy_at_25_C_kJ_per_mol": {"ωB97M-V": -39.6, "PBE0-D3(BJ)": -45.4, "r²SCAN-D4": -51.3, "LC-ωPBE-D3(BJ)": -38.2, "CCSD(T)": -38.2, "ωB97M-V in C-PCM": -43.3}, "energy_without_thermal_terms_by_ωB97M-V_kJ_per_mol": -87.1, "centre": "Si2", "centre's_charge": 1.94, "centre's_neighbours": [{"atoms": "Si2–N5", "group": "NH₃, which leaves", "length_ang": 3.716, "bond_order": 0, "charge": -0.81, "hydrogen_bonds_accepted": 1}, {"atoms": "Si2–O1", "group": "OH", "length_ang": 1.638, "bond_order": 0.75, "charge": -0.95, "hydrogen_bonds_accepted": 0}, {"atoms": "Si2–O3", "group": "OH", "length_ang": 1.641, "bond_order": 0.74, "charge": -0.92, "hydrogen_bonds_accepted": 0}, {"atoms": "Si2–O4", "group": "OH", "length_ang": 1.638, "bond_order": 0.75, "charge": -0.94, "hydrogen_bonds_accepted": 0}, {"atoms": "Si2–O8", "group": "OH", "length_ang": 1.63, "bond_order": 0.76, "charge": -0.94, "hydrogen_bonds_accepted": 1}]}], "barrier": {"at_25_C_kJ_per_mol": {"ωB97M-V": 53.9, "PBE0-D3(BJ)": 47.2, "r²SCAN-D4": 35.9, "LC-ωPBE-D3(BJ)": 52.7, "CCSD(T)": 62.3, "ωB97M-V in C-PCM": 53.3}, "range_over_the_methods_kJ_per_mol": 26.4, "that_range_as_percent_of_ωB97M-V's_barrier": 49, "by_ωB97M-V_it_runs": "from the separate reactants to saddle 1", "its_parts_by_ωB97M-V_kJ_per_mol": {"energy_in_a_vacuum": 1.0, "the_continuum": 0.6, "zero_point_energy": 7.3, "thermal_enthalpy": -4.2, "minus_T_times_entropy": 49.2}, "the_same_rise_by_the_structures'_B3LYP-D4_kJ_per_mol": 51.8}, "rates": [{"celsius": 25, "barrier_by_ωB97M-V_kJ_per_mol": 53.9, "log10_of_the_rate_per_second_in_pure_water": {"ωB97M-V": 3.4, "PBE0-D3(BJ)": 4.5, "r²SCAN-D4": 6.5, "LC-ωPBE-D3(BJ)": 3.6, "CCSD(T)": 1.9, "ωB97M-V in C-PCM": 3.5}}, {"celsius": 80, "barrier_by_ωB97M-V_kJ_per_mol": 63.5, "log10_of_the_rate_per_second_in_pure_water": {"ωB97M-V": 3.5, "PBE0-D3(BJ)": 4.5, "r²SCAN-D4": 6.1, "LC-ωPBE-D3(BJ)": 3.6, "CCSD(T)": 2.2, "ωB97M-V in C-PCM": 3.6}}, {"celsius": 160, "barrier_by_ωB97M-V_kJ_per_mol": 77.8, "log10_of_the_rate_per_second_in_pure_water": {"ωB97M-V": 3.6, "PBE0-D3(BJ)": 4.4, "r²SCAN-D4": 5.7, "LC-ωPBE-D3(BJ)": 3.7, "CCSD(T)": 2.6, "ωB97M-V in C-PCM": 3.6}}], "another_path": {"mechanism": "associative: the centre takes a new group, and the bond breaks afterwards", "points": ["the reactants' complex", {"point": "saddle 3", "what": "Between the two ends of its descents, Si2–O7 forms and H10 moves from O9 to O1.", "unstable_mode_per_cm": "802i", "that_mode_mostly_changes": ["O9–H10", "O1–H10"], "free_energy_at_25_C_kJ_per_mol": {"ωB97M-V": 57.8, "PBE0-D3(BJ)": 51.6, "r²SCAN-D4": 37.9, "LC-ωPBE-D3(BJ)": 55.8, "CCSD(T)": 65.7, "ωB97M-V in C-PCM": 61.8}, "energy_without_thermal_terms_by_ωB97M-V_kJ_per_mol": -0.4, "note": "By ωB97M-V, with the thermal terms, it lies under a neighbouring minimum, and so is no barrier from that side.", "centre": "Si2", "centre's_charge": 1.84, "centre's_neighbours": [{"atoms": "Si2–N5", "group": "NH₃, which leaves", "length_ang": 1.935, "bond_order": 0.44, "charge": -0.77, "hydrogen_bonds_accepted": 0}, {"atoms": "Si2–O1", "group": "OH", "length_ang": 1.605, "bond_order": 0.89, "charge": -1.05, "hydrogen_bonds_accepted": 0, "angle_from_the_leaving_atom": 93}, {"atoms": "Si2–O3", "group": "OH", "length_ang": 1.667, "bond_order": 0.7, "charge": -0.93, "hydrogen_bonds_accepted": 0, "angle_from_the_leaving_atom": 88}, {"atoms": "Si2–O4", "group": "OH", "length_ang": 1.667, "bond_order": 0.7, "charge": -0.93, "hydrogen_bonds_accepted": 0, "angle_from_the_leaving_atom": 88}, {"atoms": "Si2–O7", "group": "OH₂", "length_ang": 1.986, "bond_order": 0.36, "charge": -0.72, "hydrogen_bonds_accepted": 0, "angle_from_the_leaving_atom": 173}], "other_changing_bonds": [{"atoms": "O1–H10", "length_ang": 1.196, "bond_order": 0.44}, {"atoms": "O9–H10", "length_ang": 1.226, "bond_order": 0.42}]}, {"point": "intermediate 2", "what": "an adduct", "molecules": "SiH₈NO₄⁺ + OH⁻ + 2 H₂O", "free_energy_at_25_C_kJ_per_mol": {"ωB97M-V": 58.5, "PBE0-D3(BJ)": 51.2, "r²SCAN-D4": 38.5, "LC-ωPBE-D3(BJ)": 54.8, "CCSD(T)": 66.2, "ωB97M-V in C-PCM": 60.8}, "energy_without_thermal_terms_by_ωB97M-V_kJ_per_mol": -6.4, "centre": "Si2", "centre's_charge": 1.86, "centre's_neighbours": [{"atoms": "Si2–N5", "group": "NH₃, which leaves", "length_ang": 1.932, "bond_order": 0.45, "charge": -0.77, "hydrogen_bonds_accepted": 0}, {"atoms": "Si2–O1", "group": "OH", "length_ang": 1.634, "bond_order": 0.79, "charge": -0.97, "hydrogen_bonds_accepted": 0, "angle_from_the_leaving_atom": 90}, {"atoms": "Si2–O3", "group": "OH", "length_ang": 1.663, "bond_order": 0.71, "charge": -0.92, "hydrogen_bonds_accepted": 0, "angle_from_the_leaving_atom": 88}, {"atoms": "Si2–O4", "group": "OH", "length_ang": 1.663, "bond_order": 0.71, "charge": -0.92, "hydrogen_bonds_accepted": 0, "angle_from_the_leaving_atom": 88}, {"atoms": "Si2–O7", "group": "OH₂", "length_ang": 1.905, "bond_order": 0.42, "charge": -0.72, "hydrogen_bonds_accepted": 0, "angle_from_the_leaving_atom": 176}]}, {"point": "saddle 4", "what": "Between the two ends of its descents, H16 moves from O7 to O6 and H21 moves from O6 to O9.", "unstable_mode_per_cm": "834i", "that_mode_mostly_changes": ["O9–H21", "O6–H21"], "free_energy_at_25_C_kJ_per_mol": {"ωB97M-V": 53.8, "PBE0-D3(BJ)": 43.9, "r²SCAN-D4": 28.8, "LC-ωPBE-D3(BJ)": 48.1, "CCSD(T)": 62.4, "ωB97M-V in C-PCM": 55.5}, "energy_without_thermal_terms_by_ωB97M-V_kJ_per_mol": -2.2, "note": "By ωB97M-V, with the thermal terms, it lies under a neighbouring minimum, and so is no barrier from that side.", "centre": "Si2", "centre's_charge": 1.86, "centre's_neighbours": [{"atoms": "Si2–N5", "group": "NH₃, which leaves", "length_ang": 1.941, "bond_order": 0.44, "charge": -0.77, "hydrogen_bonds_accepted": 0}, {"atoms": "Si2–O1", "group": "OH", "length_ang": 1.646, "bond_order": 0.76, "charge": -0.95, "hydrogen_bonds_accepted": 0, "angle_from_the_leaving_atom": 89}, {"atoms": "Si2–O3", "group": "OH", "length_ang": 1.666, "bond_order": 0.71, "charge": -0.92, "hydrogen_bonds_accepted": 0, "angle_from_the_leaving_atom": 87}, {"atoms": "Si2–O4", "group": "OH", "length_ang": 1.665, "bond_order": 0.71, "charge": -0.92, "hydrogen_bonds_accepted": 0, "angle_from_the_leaving_atom": 87}, {"atoms": "Si2–O7", "group": "OH₂", "length_ang": 1.86, "bond_order": 0.46, "charge": -0.75, "hydrogen_bonds_accepted": 0, "angle_from_the_leaving_atom": 177}], "other_changing_bonds": [{"atoms": "O6–H16", "length_ang": 1.395, "bond_order": 0.28}, {"atoms": "O6–H21", "length_ang": 1.161, "bond_order": 0.48}, {"atoms": "O7–H16", "length_ang": 1.087, "bond_order": 0.56}, {"atoms": "O9–H21", "length_ang": 1.274, "bond_order": 0.38}]}, "intermediate 1", "saddle 2", "the products' complex"], "barrier_at_25_C_kJ_per_mol": {"ωB97M-V": 58.5, "PBE0-D3(BJ)": 51.6, "r²SCAN-D4": 38.5, "LC-ωPBE-D3(BJ)": 55.8, "CCSD(T)": 66.2, "ωB97M-V in C-PCM": 61.8}}, "net_reaction": {"about": "That bond's reaction with the neutral reagent, between separate molecules in the continuum with no explicit water, each at 1 mol/L but for water, which is pure. Against eight measured equilibria, ωB97M-V's net reactions are 28 kJ/mol (109%) too favourable for the four in which HF replaces a borate's OH, and 6 (47%) off on average for the rest.", "smiles": "N[Si](O)(O)O + O >> N + O[Si](O)(O)O", "free_energy_at_25_C_kJ_per_mol": {"ωB97M-V": -44.4, "PBE0-D3(BJ)": -42.2, "r²SCAN-D4": -47.3, "LC-ωPBE-D3(BJ)": -41.1, "CCSD(T)": -44.9, "ωB97M-V in C-PCM": -50.0}, "energy_without_thermal_terms_by_ωB97M-V_kJ_per_mol": -36.4}, "other_saddles_or_held_points": {"about": "These are the structures' own B3LYP-D4 energies, with no thermal terms, above the reactants' complex. None is on the paths above.", "list": [{"between": ["the reactants' complex", "an adduct"], "is_a_saddle": true, "energy_kJ_per_mol": 49.6, "changing_bonds_ang": ["Si–O 2.23"]}, {"between": ["intermediate 2", "an adduct"], "is_a_saddle": true, "energy_kJ_per_mol": 59.3, "changing_bonds_ang": ["O–H 1.20", "O–H 1.22"]}, {"between": ["intermediate 1", "an adduct"], "is_a_saddle": true, "energy_kJ_per_mol": 64.5, "changing_bonds_ang": ["O–H 1.24", "O–H 1.18", "O–H 1.66"]}]}, "starts_in_the_search": 10795, "series": ["Si–NH₂, with NH₂ or OH on the centre, in which what changes is the number of OH groups on the centre", "Si(OH)₃ bound to N, in which what changes is the group that leaves", "M(OH)₃–NH₂, in which what changes is the element M", "Si(OH)₃–NH₂ with each etchant"], "structures_ang": {"the separate cluster": ["N -0.417 1.092 0.897", "Si 0.075 -0.104 -0.197", "O 1.586 -0.743 -0.027", "O -1.065 -1.280 -0.042", "O 0.206 0.508 -1.717", "H -0.840 0.843 1.788", "H 0.068 1.985 0.951", "H 1.810 -1.150 0.822", "H -0.874 -2.156 -0.409", "H -0.549 1.004 -2.066"], "the reactants' complex": ["O 0.310 1.940 0.949", "Si -0.216 0.689 1.858", "O -0.183 1.175 3.428", "O 0.721 -0.648 1.747", "N -1.819 0.281 1.374", "O -1.532 -0.516 -1.311", "O 0.727 -1.897 -0.686", "O 2.553 -0.189 -1.839", "O 0.362 1.520 -1.707", "H 0.350 1.819 -0.042", "H 0.662 1.467 3.804", "H 0.758 -1.139 0.888", "H -2.495 1.047 1.355", "H -2.249 -0.517 1.844", "H -2.358 -0.802 -1.728", "H -0.143 -1.569 -1.025", "H 0.686 -2.864 -0.714", "H -1.760 -0.251 -0.376", "H 1.996 -0.922 -1.488", "H 2.813 -0.471 -2.729", "H -0.363 0.861 -1.760", "H 1.180 0.986 -1.841"], "saddle 1": ["O -1.109 1.044 2.319", "Si -1.104 0.478 0.760", "O -0.719 1.557 -0.426", "O -1.242 -1.087 0.439", "N -2.961 0.882 0.597", "O 0.857 -2.231 0.110", "O 1.014 0.173 1.089", "O 1.885 1.235 -1.275", "O 2.140 -1.350 -2.038", "H -0.251 1.001 2.764", "H 0.186 1.543 -0.808", "H -0.261 -1.735 0.276", "H -3.315 0.643 -0.335", "H -3.171 1.875 0.747", "H 2.038 0.334 -1.668", "H 1.171 -0.791 0.841", "H 1.556 0.677 0.442", "H 0.956 -3.055 0.607", "H 2.568 1.823 -1.629", "H -3.527 0.355 1.270", "H 1.666 -1.774 -1.263", "H 1.624 -1.597 -2.819"], "intermediate 1": ["O 0.394 2.007 1.231", "Si 0.277 1.162 -0.216", "O -1.172 0.494 -0.668", "O 1.503 1.352 -1.348", "N -0.429 2.857 -0.950", "O -1.804 -2.215 -0.242", "O -0.629 -1.710 2.268", "O 0.904 -0.357 0.440", "O 0.806 -2.533 -1.231", "H 0.690 1.473 1.983", "H -1.339 -0.460 -0.494", "H 2.134 0.619 -1.382", "H -0.653 2.774 -1.946", "H -1.288 3.148 -0.476", "H 0.238 3.628 -0.859", "H -0.973 -2.525 -0.665", "H -0.045 -1.165 1.683", "H -1.567 -2.170 0.710", "H -1.108 -1.068 2.813", "H 1.796 -0.298 0.814", "H 0.942 -1.760 -0.627", "H 1.324 -3.253 -0.840"], "saddle 2": ["O 0.197 1.315 0.870", "Si 0.116 0.884 -0.716", "O -0.044 2.110 -1.819", "O -1.381 0.172 -0.902", "N 2.327 2.053 -0.608", "O 0.636 -2.831 0.083", "O -1.666 0.186 2.525", "O 1.095 -0.394 -1.150", "O -1.829 -1.983 0.837", "H -0.523 0.960 1.449", "H -0.913 2.119 -2.250", "H -1.603 -0.593 -0.329", "H 2.989 1.691 0.082", "H 2.833 2.146 -1.492", "H 2.086 3.000 -0.309", "H 0.649 -3.540 -0.578", "H -2.520 0.644 2.531", "H -1.823 -0.641 2.013", "H 0.842 -2.007 -0.419", "H 2.047 -0.225 -1.116", "H -0.978 -2.436 0.605", "H -2.536 -2.629 0.695"], "the products' complex": ["O -1.091 1.725 -0.052", "Si -0.706 0.662 -1.237", "O -0.736 1.472 -2.664", "O -1.778 -0.572 -1.320", "N 2.745 1.636 -0.261", "O 1.052 -2.265 0.409", "O -1.675 0.436 2.271", "O 0.790 0.046 -1.044", "O -1.578 -2.013 1.009", "H -1.292 1.331 0.838", "H -1.529 1.980 -2.890", "H -1.834 -1.161 -0.529", "H 3.658 1.336 -0.612", "H 2.610 2.600 -0.577", "H 2.817 1.669 0.760", "H 1.285 -2.996 -0.183", "H -1.659 -0.498 1.955", "H -0.970 0.492 2.933", "H 1.023 -1.463 -0.170", "H 1.556 0.677 -0.742", "H -0.629 -2.271 0.871", "H -2.058 -2.824 1.236"], "saddle 3": ["O 0.302 0.907 -0.945", "Si 0.661 0.962 0.619", "O 2.083 0.316 1.201", "O -0.376 1.667 1.717", "N 1.564 2.666 0.465", "O -2.643 -0.792 -0.062", "O -0.212 -0.777 1.017", "O 0.614 -2.584 -0.748", "O -0.913 -0.878 -2.041", "H -0.296 0.036 -1.506", "H 2.053 -0.591 1.535", "H -1.004 1.085 2.169", "H 0.935 3.390 0.103", "H 1.933 3.012 1.357", "H -3.119 -1.629 0.048", "H -1.182 -0.784 0.757", "H 0.170 -1.529 0.471", "H 2.354 2.615 -0.185", "H 0.197 -3.453 -0.654", "H 0.041 -2.075 -1.397", "H -2.152 -0.870 -0.934", "H -1.010 -0.693 -2.986"], "intermediate 2": ["O 0.640 0.851 -0.715", "Si 0.228 0.843 0.866", "O 1.282 0.232 1.998", "O -1.195 1.548 1.358", "N 1.080 2.561 1.097", "O -2.333 -1.018 -1.198", "O -0.647 -0.847 0.781", "O 0.789 -2.665 -0.407", "O -0.010 -1.100 -2.268", "H 0.394 0.087 -1.354", "H 1.143 -0.681 2.288", "H -1.958 0.967 1.488", "H 0.662 3.276 0.495", "H 1.014 2.907 2.060", "H -2.785 -0.189 -1.414", "H -1.415 -0.875 0.115", "H -0.043 -1.601 0.462", "H 2.077 2.526 0.862", "H 1.744 -2.579 -0.268", "H 0.581 -2.136 -1.259", "H -1.493 -1.041 -1.785", "H 0.243 -1.065 -3.201"], "saddle 4": ["O 0.378 0.882 -0.955", "Si 0.539 0.921 0.682", "O 1.975 0.447 1.380", "O -0.654 1.612 1.617", "N 1.313 2.693 0.516", "O -2.377 -1.134 -0.150", "O -0.198 -0.765 0.954", "O 0.888 -2.557 -0.689", "O -0.888 -1.182 -2.054", "H -0.085 0.117 -1.409", "H 2.010 -0.453 1.735", "H -1.285 1.008 2.034", "H 0.661 3.355 0.087", "H 1.586 3.088 1.421", "H -2.927 -0.336 -0.162", "H -1.208 -0.888 0.571", "H 0.299 -1.498 0.484", "H 2.154 2.686 -0.070", "H 0.611 -3.473 -0.541", "H 0.240 -2.181 -1.358", "H -1.780 -1.160 -1.145", "H -1.253 -1.181 -2.949"]}, "run_times": ["search by a learned potential (OrbMol-v2) plus a model of solvation, 2 runs (12 to 22 atoms): 287 to 1,459 s each on 16 vCPUs (AMD EPYC).", "convergence of saddles, with the descents to their ends, by B3LYP-D4 in C-PCM water, in PySCF, 7 runs (22 atoms): 341 to 543 s each on 8 vCPUs (AMD EPYC, Intel Xeon).", "relaxation of the lowest candidates by B3LYP-D4 in C-PCM water, in PySCF, 4 runs (22 atoms): 252 to 269 s each on 8 vCPUs (AMD EPYC, Intel Xeon).", "vibrations by B3LYP-D4 in C-PCM water, in PySCF, 8 runs (22 atoms): 322 to 517 s each on 16 vCPUs (AMD EPYC, Intel Xeon).", "search by a learned potential (OrbMol-v2) plus a model of solvation, 4 runs (3 to 10 atoms): 10 to 237 s each on 4 vCPUs (AMD EPYC).", "relaxation of the lowest candidates by B3LYP-D4 in C-PCM water, in PySCF, 5 runs (3 to 12 atoms): 17 to 133 s each on 4 vCPUs (AMD EPYC, Intel Xeon).", "vibrations by B3LYP-D4 in C-PCM water, in PySCF, 5 runs (3 to 12 atoms): 7 to 235 s each on 4 vCPUs (AMD EPYC, Intel Xeon).", "def2-TZVPD single points in PySCF, in four functionals in SMD water, and in ωB97M-V also in C-PCM and a vacuum, 13 runs (3 to 22 atoms): 14 to 540 s each on 4 vCPUs (AMD EPYC, Intel Xeon)."]}